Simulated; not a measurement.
{"formula": "Y2Pa2Se7", "space_group": "Imm2", "property": "magnetic ordering temperature, exchange couplings and magnons", "method": {"name": "r²SCAN fit to collinear orders' energies, with a classical Monte Carlo", "program": "The DFT code and UppASD 6.0.2", "known_error": "Our tests had too few crystals with such spins to give its error."}, "notes": ["The couplings are from the energies of collinear orders, with the relaxed crystal held. 13 runs were made, in cells of up to 22 atoms. The k-meshes have 36 to 80 points.", "The Curie–Weiss temperature is much rougher than an ordering temperature, and can have the wrong sign where couplings compete.", "With the same couplings, quantum spins S would have mean-field and Curie–Weiss temperatures (S + 1)/S times as large as these classical ones.", "The remaining notes are on the crystal's structure and ground state.", "Few compounds of Pa have been made, so a missing competing phase is likelier than usual.", "A partly filled 5f shell has several states in r²SCAN, and a calculation can end in one that is up to 0.1 eV per atom above the lowest, with another gap and another ranking of the magnetic orders.", "r²SCAN puts the filled 5f levels of protactinium too high and the empty ones too low, so the real gap may be much wider than r²SCAN's.", "The ground state's band edges weren't searched for again with spin–orbit coupling, so its gap with that may be too wide. The ground state's two gaps alone don't show whether spin–orbit coupling has inverted the bands.", "r²SCAN can choose the wrong magnetic order, or give one to a crystal that really has none."], "caution": "Some of these results are doubtful; see the notes after them.", "values": {"neel_temperature_K": null}, "structure": {"cell": {"a": 4.052, "b": 14.731, "c": 9.052}, "sites": [["Y", "2a", 0, 0, 0], ["Y", "2b", 0, 0.5, 0.0371], ["Pa", "4d", 0, 0.2394, 0.2352], ["Se", "2a", 0, 0, 0.3129], ["Se", "4d", 0, 0.1107, 0.7221], ["Se", "4d", 0, 0.317, 0.937], ["Se", "4d", 0, 0.3597, 0.5432]], "relaxed_in": "r²SCAN", "starting_structure": "a calculated one from the Alexandria database"}, "ground_state": {"method": "r²SCAN", "program": "dft", "energy_above_hull_meV_per_atom": 37, "magnetic_order": "antiferromagnetic"}, "notes_on_the_results": {"notes": ["Because of the f moments of Pa, none of the figures below is given as a value.", "They are fitted to E = −Σ J e·e over pairs of unit vectors, so a positive J favours parallel spins. There are 5 couplings, out to 8.1 Å, which take in those of longer bonds. Of the couplings, 1 is too small to tell from none, and taken as none. The fit has no separate term for 2 bonds within that reach, the shortest at 7.58 Å, so their couplings are either missing or taken in by others. The model lacks a coupling between spins two steps apart along a row of neighbours, at 8.1 Å, which no order in a merely doubled cell can show. The fit misses the energies by 0.48 meV per spin, where those energies span 50 meV per spin. The spins are Pa 1.0 μB, by the orders' net moments. Spin–orbit coupling is left out, and the functional describes the f moments of Pa badly, so what follows may be far from the truth.", "The chief couplings in meV, each with the first atom's number of such neighbours and how their spins lie: Pa–Pa +22.9 (2 at 4.05 Å, parallel), +0.37 (4 at 4.97 Å, parallel), −3.1 (1 at 7.05 Å, opposed), −0.9 (2 at 8.13 Å, opposed).", "All of one atom's couplings add up to: Pa +52.3 meV. In such a sum each counts as positive where it favours this order. In the model, parallel spins lie 5.0 meV per spin above this order, with the structure held.", "In the model this order is stable against every small turn, so no spiral, canting or other order lies lower. But the coupling that the model lacks, two steps along a row, can turn such an order into a spiral, and usually lowers the ordering temperature. So a spiral isn't ruled out for the crystal.", "In a classical Monte Carlo (UppASD) it orders at 69 K, against 202 K in mean field. Its couplings of over a twentieth of the strongest join the spins only into chains. The Monte Carlo's figure then rests on what little holds the order together, and on the shape of the sample that was simulated, so it isn't given as a value. Whether and where the real crystal orders would also depend on quantum fluctuations and on the anisotropy, which is left out. The Curie–Weiss temperature is +164 K for these classical spins.", "Magnons, by UppASD's linear spin-wave theory without anisotropy: their band is 198 meV wide, and long waves travel at 19 km/s in the fastest direction and 3.8 in the slowest.", "The remaining notes are on the crystal's structure and ground state.", "The ground state's moments on protactinium are the spins alone, without the orbital moments that spin–orbit coupling brings. The real moments on protactinium, and their order, may be quite different, or they may vanish."]}, "run_times": {"this_property": ["r²SCAN single point, 11 runs (22 atoms, spin-polarised): from 28 s (36 k-points) to 1.7 min (48 k-points) on 16 vCPUs, summing to 10 min.", "r²SCAN single point, 2 runs (11 atoms, 80 k-points, spin-polarised): 61 to 80 s each on 4 vCPUs (Intel Xeon).", "UppASD, classical Heisenberg Monte Carlo temperature scan with the model's ground state and spin waves (4 spins and 18 couplings per cell, supercells of some thousands of spins): 16 s on 16 vCPUs (Intel Xeon).", "Together these used 2.9 vCPU-hours."]}}